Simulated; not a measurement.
{"formula": "U3Fe2Ge7", "space_group": "Cmmm", "property": "optical response and colour of a metal", "method": {"name": "r²SCAN", "program": "our DFT code", "known_error": "In our tests on 21 metals, its reflectance near 633 nm missed the measured one by 4 percentage points in the median, but by 19 to 28 in copper, TiN and AuAl₂, and in an earlier test by 38 in VN."}, "notes": ["The spectrum is that of independent particles, without local fields or spin–orbit coupling. The free electrons' damping isn't calculated, but taken as 0.1 eV. The transitions between bands are smeared by 0.1 eV, and their lifetimes, which would smooth peaks and dips, are left out.", "A reflectance is a flat surface's at normal incidence, and the colour is that of its mirror reflection in daylight. They and ε are means over polarisations. The film is free-standing and has that mean ε, and the sunlight is AM1.5G. The sphere is far smaller than the wavelength, and a value for a range is a mean over photon energy.", "These are the figures of the magnetic order that is given, and can change much with that order. The plasma energy and colour can be far off if the moments are false. Correlation, which makes the electrons of a narrow f band heavier, is left out, so the real plasma energies are probably lower. r²SCAN misplaces the f levels of uranium, so the transitions from or to them are unreliable.", "The lowest plasmon is taken as the first energy at which ε₁ rises through zero with an ε₂ under 2, or under 5 if that zero is sharp. The strongest peak of energy loss can lie far higher. Over 8 eV ε₁ often grazes zero, so the plasmon can be many eV wide, and another zero could have counted. Its energy hasn't been tested against measurement.", "The remaining notes are on the crystal's structure and ground state.", "r²SCAN puts the magnetic metals Cr, Fe and Co too low in energy beside many of their compounds, so one that has been made can seem unstable, most of all where that element is among its competing phases.", "A partly filled 5f shell has several states in r²SCAN, and a calculation can end in one that is up to 0.1 eV per atom above the lowest, with another gap and another ranking of the magnetic orders. In our tests, r²SCAN's volumes for metals with moments on uranium ran from 4% too small to 7% too large.", "DFT can miss strong correlation in the 5f bands of uranium, so the real states at the Fermi level may be quite different.", "r²SCAN can give a metal moments that are too large, or that the real one lacks, and can choose the wrong order."], "caution": "The crystal's structure or ground state is in some doubt; see the notes after the results.", "structure": {"cell": {"a": 4.166, "b": 25.148, "c": 4.246}, "sites": [["U", "2a", 0, 0, 0], ["U", "4j", 0, 0.3162, 0.5], ["Fe", "4i", 0, 0.1256, 0], ["Ge", "2c", 0.5, 0, 0.5], ["Ge", "4i", 0, 0.2193, 0], ["Ge", "4i", 0, 0.414, 0], ["Ge", "4j", 0, 0.0868, 0.5]], "relaxed_in": "r²SCAN", "starting_structure": "a measured one from the Crystallography Open Database"}, "values": {"unscreened_plasma_energy_of_free_electrons_eV": 2.57, "least_unscreened_plasma_energy_over_polarisations_eV": 1.58, "polarisation_of_plasmon_and_onset": "along c", "lowest_plasmon_eV": 16.6, "interband_onset_eV": null, "reflectance_percent": {"450 nm": 47, "550 nm": 48, "633 nm": 53, "650 nm": 54}, "permittivity_at_633_nm": {"ε1": 2.1, "ε2": 22}, "interband_ε2": {"0.5 eV": 51, "0.75 eV": 40, "1 eV": 31, "1.25 eV": 28, "1.5 eV": 26, "2 eV": 21, "3 eV": 15, "5 eV": 13}, "colour_CIELAB": {"L*": 76, "a*": 3, "b*": 3, "C*": 4}, "sunlight_absorbed_by_an_opaque_piece_percent": 46, "daylight_through_a_10_nm_film_percent": 25, "width_of_hyperbolic_range_eV": 0.0, "absorption_of_a_small_sphere_in_water_um2_per_um3": {"400 to 700 nm": 13, "700 to 1350 nm": 4.7}, "mean_interband_ε2_from_800_to_2500_nm": 34}, "ground_state": {"method": "r²SCAN", "program": "our DFT code", "energy_above_hull_meV_per_atom": 9, "magnetic_order": "ferrimagnetic"}, "repeats": [{"of": "a metal's optical spectrum", "report": ["Where the record gives no value, any figure that this repeat has for it isn't a value either.", "Optical spectrum by independent particles, in VASP with r²SCAN, on the structure that r²SCAN relaxed in our DFT code, without local fields or spin–orbit coupling. It takes from our DFT code what the highest bands add to ε₁. The free electrons' damping isn't calculated, but taken as 0.1 eV. VASP smears the transitions by 0.25 eV, against 0.1 in our DFT code, so more of the lowest ones' absorption can show at 0.5 eV.", "The free electrons' plasma energy is 2.44 eV (2.8 along a, 1.4 along b and 2.8 along c). The plasmon is given for light polarised along c, where the crystal conducts best. That polarisation's ε₁ first rises through zero at 0.60 eV, but with an ε₂ of 47 that is too damped to count as a plasmon. The lowest zero that is sharp, or has little loss, is the plasmon at 16.67 eV.", "The transitions between bands give a mean ε₂ of 55 at 0.5 eV, 32 at 1 eV, 22 at 2 eV, 16 at 3 eV and 13 at 5 eV. For light polarised along c, their ε₂ is already over 1 at 0.3 eV, the lowest energy that is looked at, so no onset is given. A clear window, in which it stays under 1 just above the plasmon, is looked for only where the plasmon lies under 5 eV.", "At 633 nm (1.96 eV) the mean ε is 3.4 + 23i, which carries no surface plasmon at this wavelength, so that the quality −ε₁/ε₂ counts as 0, and a flat surface reflects 54%, as a mean over polarisations. By axis it reflects 53% along a, 56% along b and 52% along c, a contrast of 4 points.", "It reflects 48% at 450 nm, 50% at 550 nm and 54% at 650 nm. In daylight that is a lightness L* of 76, with a* = 2 (red is positive and green negative) and b* = 2 (yellow is positive and blue negative), for a chroma of 3.", "An opaque piece absorbs 46% of sunlight (AM1.5G), and a free film 10 nm thick, with its ε averaged over directions, would pass 23% of daylight.", "A sphere of it in water, far smaller than the wavelength, has a cross-section for absorption, in μm² for each μm³, of 12 from 400 to 700 nm and 4.3 from 700 to 1350 nm, as means over photon energy. It has no strong, clear peak between 0.5 and 5 eV, but rises to 39 by 5 eV. The sphere's plasmon needs ε₁ near −3.5 and a small ε₂.", "From 800 to 2500 nm the transitions between bands give a mean ε₂ of 34. Within that range their ε₂ is 55 at 0.5 eV, 38 at 0.75 eV, 32 at 1 eV, 29 at 1.25 eV and 27 at 1.5 eV.", "From 4.33 eV to 4.94 eV, ε₁ is negative for one polarisation and positive for another, and that is the widest of several such stretches. But to count as hyperbolic it has to be larger in size than ε₂ in both, and no such range is 0.05 eV wide. Within that stretch it comes nearest at 4.45 eV, where ε is −0.49 + 15i along a, 0.28 + 14i along b and 0.43 + 14i along c.", "These values are from the mean of the spectra on several k-meshes, whose plasma energies are 2.4, 2.4 and 2.5 eV."]}], "notes_on_the_results": {"notes": ["The free electrons' plasma energy is 2.57 eV (2.9 along a, 1.6 along b and 3.0 along c). The plasmon is given for light polarised along c, where the crystal conducts best. That polarisation's ε₁ first rises through zero at 0.66 eV, but with an ε₂ of 44 that is too damped to count as a plasmon. The lowest zero that is sharp, or has little loss, is the plasmon at 16.60 eV.", "For light polarised along c, the ε₂ of the transitions between bands is already over 1 at 0.3 eV, the lowest energy that is looked at, so no onset is given. A clear window, in which it stays under 1 just above the plasmon, is looked for only where the plasmon lies under 5 eV.", "At 633 nm, by axis, ε is 1.0 + 23i along a, 0.83 + 26i along b and 4.3 + 16i along c. Depending on the polarisation, it reflects 55% along a, 57% along b and 47% along c, a contrast of 10 points.", "The absorption of a small sphere of it in water has no strong, clear peak between 0.5 and 5 eV, but rises to 40 μm² per μm³ by 5 eV. The sphere's plasmon needs ε₁ near −3.5 and a small ε₂.", "From 0.3 eV, the lowest energy that is looked at, to 0.82 eV, ε₁ is negative for one polarisation and positive for another, and that is the widest of several such stretches. But to count as hyperbolic it has to be larger in size than ε₂ in both, and no such range is 0.05 eV wide. Within that stretch it comes nearest at 0.34 eV, where ε is −48 + 121i along a, 30 + 73i along b and −51 + 103i along c.", "The remaining notes are on the crystal's structure and ground state.", "The ground state's moments on uranium are the spins alone, without the orbital moments that spin–orbit coupling brings. The real moments on uranium, and their order, may be quite different, and in many such metals they vanish."]}, "run_times": {"this_property": ["Our DFT code, r²SCAN single point with independent-particle optics (12 atoms, 480 k-points, 111 empty bands, k·p interpolation between the k-points, spin-polarised): 2.1 h on 16 vCPUs (AMD EPYC)."]}}